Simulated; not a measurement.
{"formula": "Ca2Bi2Se5", "space_group": "P-3m1", "property": "point defect", "of": {"defect": "Bi on Ca's site"}, "method": {"name": "r²SCAN+rVV10 supercell at one k-point, searched from several starting structures in PBEsol, corrected for its size, and set against HSE06's band edges", "program": "VASP 6.6.1, with our DFT code for the band edges and the permittivity, and pydefect 0.10.1 for the correction"}, "notes": ["Charges from +3 to +1 were calculated, in a supercell of 63 atoms whose images lie 11.0 Å apart. There, at one mean-value k-point, away from Γ, VASP relaxed ten defect structures with PBEsol, and then, with r²SCAN+rVV10, the best at each charge that the defect held. A relaxation stops, often at its first step in the second functional, once it is predicted to gain under 4 meV more in the first or 8 meV in the second, and that gain is counted. One that runs out of steps may have up to 50 meV left. The size correction (after Kumagai and Oba) uses a static permittivity of 12 to 37 by axis.", "Only the nearest neighbours are listed, so longer bonds may be left out.", "The remaining notes are on the crystal's structure and ground state.", "The ground state's two gaps alone don't show whether spin–orbit coupling has inverted the bands.", "Without spin–orbit coupling, the gap in r²SCAN+rVV10 of a compound of Pb, Bi or Po can be far wider than the real one, as it is in PbTe and Bi₂Te₃.", "With spin–orbit coupling a gap in r²SCAN+rVV10 is usually too narrow, unless the bands are inverted, so it needn't be nearer the real one than the gap without."], "caution": "Some of these results are doubtful; see the notes after them.", "structure": {"cell": {"a": 4.163, "c": 16.638}, "sites": [["Ca", "2d", "1/3", "2/3", 0.1027], ["Bi", "2c", 0, 0, 0.3227], ["Se", "1a", 0, 0, 0], ["Se", "2d", "1/3", "2/3", 0.4147], ["Se", "2d", "1/3", "2/3", 0.7955]], "relaxed_in": "r²SCAN+rVV10", "starting_structure": "a calculated one, made by putting other elements into a structure from the Materials Project or the Crystallography Open Database and relaxing it with the learned potential PET-OMat"}, "values": {"host_band_gap_eV": 1.44, "stable_charges": [1, 0], "further_charges_may_be_stable": true, "transition_levels": [{"charges": "+1/0", "above_valence_band_eV": 1.44, "below_conduction_band_eV": 0.01, "kind": "shallow donor"}], "formation_energy_with_fermi_level_at_valence_band_top_eV": {"+1": -0.73, "0": 0.71}, "formation_energy_with_fermi_level_in_mid_gap_eV": -0.01, "growth_for_these_energies": {"favours_the_defect": "most", "chemical_potentials_from_elements_at_0_K_eV": {"Bi": 0.0, "Ca": -3.94}, "in_equilibrium_with": ["the phases into which the crystal would decompose, in its place", "elemental Bi", "solid Bi₂Se₃ from the Materials Project", "solid CaSe from the Materials Project"]}, "opposite_growth": {"chemical_potentials_from_elements_at_0_K_eV": {"Bi": -1.1, "Ca": -4.67}, "in_equilibrium_with": ["the phases into which the crystal would decompose, in its place", "elemental Se", "solid Bi₂Se₃ from the Materials Project", "solid CaSe from the Materials Project"], "adds_to_formation_energy_eV": 0.37}}, "ground_state": {"method": "r²SCAN+rVV10", "program": "our DFT code", "energy_above_hull_meV_per_atom": 15, "magnetic_order": "none"}, "notes_on_the_results": {"notes": ["Aligned by the mean electrostatic potential, HSE06's valence-band top lies 0.20 eV below r²SCAN+rVV10's, and its conduction-band bottom 0.05 eV above r²SCAN+rVV10's, whose gap is 1.19 eV with the supercell's settings. These values leave out spin–orbit coupling, which narrows the ground state's gap by 0.69 eV. Unless it is said below, a deep level stays put while those edges move, so its depth changes by that edge's shift.", "The level (+1/0) is shallow: no supercell had that charge, and a hydrogen-like model with a calculated band mass of 0.28 free-electron masses binds it by under 0.01 eV.", "At a charge of +1, it has 6 Se at 2.89 to 3.00 Å, where Ca had 6 Se at 2.94 Å.", "These energies put the crystal 15 meV per atom above its competing phases of other formulas, which is within the functional's error, so it is taken as level with them, which narrows the chemical potentials' range or fixes them.", "No run was made at a charge of 0, so a deeper state there isn't ruled out. No run was made at a negative charge, since the search stops where PBEsol shows no level of the defect's own for more electrons, so such a state isn't ruled out.", "With the Fermi level less than 0.73 eV above the valence-band top its energy is below zero, so it would form until it had pushed the Fermi level back."], "on_the_method": {"known_error": "This sort of defect wasn't checked systematically, but donors' levels deeper than 0.1 eV were 0.4 eV from measured ones on average, and anion vacancies' 0.6 eV; formation energies were 0.5 eV off for Schottky and Frenkel pairs, nearly all in halides, and a like calculation of neutral oxygen vacancies was 0.8 eV off."}}, "run_times": {"this_property": ["Our DFT code, r²SCAN single point, 2 runs (9 atoms): 6 s (36 k-points) and 13 s (225 k-points) on 4 vCPUs (AMD EPYC).", "Our DFT code, r²SCAN single point with band energies, 2 runs (9 atoms, 36 k-points): 7 s (bands at 5 k-points) and 18 s (bands at 59 k-points) on 4 vCPUs (AMD EPYC).", "Our DFT code, HSE06 single point (9 atoms, 98 k-points): 47 s on 16 vCPUs (AMD EPYC).", "Our DFT code, r²SCAN single point with band energies (9 atoms, 98 k-points, bands at 4 k-points): 9 s on 4 vCPUs (AMD EPYC).", "Our DFT code, r²SCAN DFPT Γ-point phonons, permittivity and Born charges with their ground state (9 atoms, 144 k-points, further k-points of its own for the field's response): 55 s on 16 vCPUs (AMD EPYC).", "pydefect, finite-size charge corrections, 15 runs: 2 to 4 s each on 4 vCPUs (AMD EPYC), summing to 40 s.", "Its runs, timed or not, include those on the perfect crystal, and any on an element, but not those behind its hull of competing phases."]}}